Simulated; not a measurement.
{"formula": "Bi4SnSe7", "space_group": "P-3m1", "property": "refractive index and optical absorption", "method": {"name": "r²SCAN+rVV10 by independent particles, moved to HSE06's gap, without excitons, local fields, phonons or spin–orbit coupling", "program": "dft", "known_error": "In our test on PbTe, whose gap spin–orbit coupling nearly closes, this method falsely made it a solar cell of 28% efficiency."}, "notes": ["Local fields would lower the index and the absorption most for light polarised perpendicular to its layers. In our tests on four layered semiconductors, that index less the one within the layers was 0.2 to 0.6 too high, so a large birefringence may be half the real one, and a small one many times too small or of the wrong sign. If p, d or f levels of Bi form a band edge, spin–orbit coupling mixes them, which can brighten a weak or forbidden transition, though not one that parity forbids, and can shrink the spread between polarisations.", "The onsets share the error of HSE06's gap. In our tests on 56 compounds of Tl, Pb or Bi, HSE06 without spin–orbit coupling missed the measured gap by 0.5 eV on average, and was usually too wide.", "The remaining notes are on the crystal's structure and ground state.", "Without spin–orbit coupling, the gap in r²SCAN+rVV10 of a compound of Pb, Bi or Po can be far wider than the real one, as it is in PbTe and Bi₂Te₃.", "With spin–orbit coupling a gap in r²SCAN+rVV10 is usually too narrow, so it needn't be nearer the real one than the gap without."], "caution": "Some of these results are doubtful; see the notes after them.", "structure": {"cell": {"a": 4.157, "c": 23.003}, "sites": [["Bi", "2d", "1/3", "2/3", 0.1612], ["Bi", "2d", "1/3", "2/3", 0.4162], ["Sn", "1a", 0, 0, 0], ["Se", "1b", 0, 0, 0.5], ["Se", "2c", 0, 0, 0.2281], ["Se", "2d", "1/3", "2/3", 0.6511], ["Se", "2d", "1/3", "2/3", 0.9236]], "relaxed_in": "r²SCAN+rVV10", "starting_structure": "a calculated one from the Alexandria database"}, "values": {"refractive_index_at_long_wavelengths": 4.3, "electronic_permittivity": 18.4, "refractive_index_at_589_nm": 5.63, "refractive_index_at_589_nm_by_polarisation": {"across c": 5.93, "along c": 4.99}, "birefringence_at_long_wavelengths": 0.18, "birefringence_at_589_nm": 0.94, "abbe_number": null, "onset_of_direct_absorption_at_1_per_μm_eV": 1.13, "onset_above_band_gap_eV": 0.38, "onset_of_direct_absorption_at_10_per_μm_eV": 1.56, "direct_absorption_at_589_nm_per_μm": 29, "efficiency_of_an_ideal_solar_cell_0.5_μm_thick_by_direct_absorption_percent": 19.5}, "ground_state": {"method": "r²SCAN+rVV10", "program": "dft", "energy_above_hull_meV_per_atom": 6, "magnetic_order": "none"}, "notes_on_the_results": {"notes": ["Spin–orbit coupling takes much of HSE06's gap, so this spectrum, which lacks it, may be far from the real one.", "Every transition is moved up by 0.18 eV, which makes the least direct gap 0.74 eV, as in HSE06. That is also its band gap.", "The transition across r²SCAN+rVV10's least direct gap, at A, is weak: its Kane energy 2|p|²/m is 0.45 eV, as a mean over polarisations (0.00 across c and 1.3 along c). The first transition at that point whose mean Kane energy is 1 eV or more lies 1.09 eV higher.", "Direct absorption that is under 1 per μm, but can still matter in a thick piece, begins at the least direct gap of 0.74 eV.", "Some polarisation reaches 1 per μm at 1.05 eV, and at 1.15 eV all of them do, a spread of 0.10 eV. By axis, it is first reached at 1.15 eV across c and 1.05 eV along c.", "Up to 8 eV, the mean ε₂, smoothed, has a peak of 38 at 2.9 eV.", "Light of 589 nm lies above the direct gap, so the index there is the real part of a complex one, which we haven't tested and which can change fast with the wavelength. The mean index rises by 0.0486 from 656 to 486 nm, for an Abbe number of 95.7, which doesn't count, since the crystal absorbs at or near those wavelengths.", "Sunlight (AM1.5G) offers 58.1 mA/cm² above the band gap of 0.74 eV, of which a film 500 nm thick on a mirror, with no reflection at its front, absorbs 46.3. With only the radiative loss of a perfect absorber with that gap, a film's efficiency would be 19.5%.", "Spin–orbit coupling, which is left out, narrows the least direct gap by 0.62 eV, and may move the onsets by as much. A solar cell's efficiency could be far from this one.", "Spin–orbit coupling may invert these bands, which would make this spectrum's edge false."]}, "run_times": {"this_property": ["HSE06 single point with band energies (12 atoms, 98 k-points, bands at 7 k-points): 91 s on 16 vCPUs (AMD EPYC).", "r²SCAN+rVV10 single point with independent-particle optics, 2 runs (12 atoms, 144 k-points): 47 s (1 k-point for the optics, 20 empty bands) and 8.0 min (62 empty bands) on 4 vCPUs (AMD EPYC).", "Together these used 60 vCPU-minutes."]}}